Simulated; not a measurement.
{"formula": "W2O3(PO4)2", "space_group": "Pnma", "property": "lattice thermal conductivity", "of": {"temperature_K": 600}, "method": {"name": "the phonons' Boltzmann equation with three-phonon, four-phonon and isotope scattering, and wave-like tunnelling between branches, on forces from r²SCAN", "program": "The DFT code, phono3py 4.13 and FourPhonon 1.3, with our own scripts for the force constants", "known_error": "In our test of r²SCAN near 300 K on 7 crystals with such strongly damped phonons, it was typically a factor of 1.4 from the measured value, and mostly too low."}, "notes": ["The crystal is taken as perfectly ordered, and any mixing of its elements on one kind of site, as in a solid solution, would usually lower the conductivity, and greatly if their masses differ widely.", "The conductivity is a mean over directions, for the perfect lattice as it is at 0 K, whether or not that survives to this temperature.", "The force constants were fitted to the forces in 36 randomly displaced supercells, with Born charges found by perturbation theory with r²SCAN.", "The strongest bonds set the cubic forces' share, which says little of a loosely held atom.", "The carriers' medians are weighted by the heat that each mode carries, and that of the free path needn't be the product of the other two. These medians follow whichever modes still carry the heat, so more scattering can raise them.", "The carriers' speed along a direction is only its part that way, and the figures that name no direction are of the mean.", "Branches are counted from the lowest at each wavevector.", "The phonons' mesh has 75 wavevectors, and a listed mode's share of the heat is that of all its equivalent wavevectors together. The modes nearest Γ also stand for the longer waves that the mesh misses, so their shares, and those of the lowest frequencies, depend on the mesh. The four-phonon rates are sampled at random, so the lifetime and share of a mode that is scattered mostly that way can be far off.", "Tunnelling between branches is in the conductivity, and is left out of the shares of the heat and of the medians.", "An element's sites are numbered in the order in which the structure lists them.", "Wavevectors q are in the reciprocal axes of the conventional cell.", "The values leave out spin–orbit coupling.", "The remaining notes are on the crystal's structure and ground state.", "The gap in r²SCAN is typically 20 to 30% too narrow, by our tests."], "caution": "Some of these results are doubtful; see the notes after them.", "values": {"conductivity_W_per_m_K": 1.8, "conductivity_by_axis_W_per_m_K": {"a": 1.2, "b": 2.7, "c": 1.4}, "isotopically_pure_conductivity_W_per_m_K": 1.8, "conductivity_in_100_nm_grains_W_per_m_K": 1.6, "conductivity_by_axis_within_one_100_nm_grain_W_per_m_K": {"a": 1.0, "b": 2.6, "c": 1.2}, "frequency_below_which_heat_is_carried_in_100_nm_grains_cm-1": {"50%": 74, "90%": 394}, "percent_of_heat_by_the_lowest_three_branches_in_100_nm_grains": 40, "lattice_thermal_diffusivity_mm2_per_s": 0.65, "isochoric_heat_capacity_MJ_per_m3_K": 2.7, "heat_carriers": {"median_free_path_nm": 5.7, "median_speed_km_per_s": 2.1, "median_lifetime_ps": 3.1, "percent_of_heat_capacity_that_carries_half_the_heat": 1.3}, "heat_carriers_along_the_best_direction": {"median_speed_km_per_s": 1.9, "median_lifetime_ps": 1.1, "percent_of_heat_capacity_that_carries_half_the_heat": 2.2}, "heat_carriers_along_the_worst_direction": {"median_speed_km_per_s": 1.8, "median_lifetime_ps": 14, "percent_of_heat_capacity_that_carries_half_the_heat": 0.12}, "frequency_below_which_heat_is_carried_cm-1": {"50%": 60, "90%": 380}, "percent_of_heat_by_frequency_cm-1": {"0 to 100": 67, "100 to 200": 16, "200 to 300": 3, "300 to 400": 5, "400 to 500": 3, "500 to 600": 0, "over 600": 5}, "percent_of_heat_by_branch": {"1": 22, "2": 19, "3": 6, "4": 4, "5": 1, "6": 2, "7 to 180": 46}, "modes_that_carry_the_most_heat": [{"branch": 1, "at": "q = (1/3, 0, 0)", "equivalent_wavevectors": 2, "frequency_cm-1": 18, "speed_km_per_s": 2.3, "lifetime_ps": 49, "percent_of_heat": 4.8}, {"branch": 2, "at": "q = (0, 0, 1/5)", "equivalent_wavevectors": 2, "frequency_cm-1": 24, "speed_km_per_s": 2.9, "lifetime_ps": 22, "percent_of_heat": 3.9}, {"branch": 1, "at": "q = (1/3, 0, 1/5)", "equivalent_wavevectors": 4, "frequency_cm-1": 24, "speed_km_per_s": 2.1, "lifetime_ps": 21, "percent_of_heat": 3.5}, {"branch": 1, "at": "q = (0, 1/5, 1/5)", "equivalent_wavevectors": 4, "frequency_cm-1": 34, "speed_km_per_s": 2.5, "lifetime_ps": 11, "percent_of_heat": 3.1}, {"branch": 1, "at": "q = (1/3, 1/5, 1/5)", "equivalent_wavevectors": 8, "frequency_cm-1": 35, "speed_km_per_s": 2.1, "lifetime_ps": 8.3, "percent_of_heat": 2.8}, {"branch": 2, "at": "q = (1/3, 1/5, 1/5)", "equivalent_wavevectors": 8, "frequency_cm-1": 44, "speed_km_per_s": 2.5, "lifetime_ps": 5.8, "percent_of_heat": 2.7}, {"branch": 1, "at": "q = (0, 1/5, 0)", "equivalent_wavevectors": 2, "frequency_cm-1": 25, "speed_km_per_s": 2.5, "lifetime_ps": 14, "percent_of_heat": 2.5}, {"branch": 2, "at": "q = (1/3, 0, 0)", "equivalent_wavevectors": 2, "frequency_cm-1": 19, "speed_km_per_s": 2.3, "lifetime_ps": 24, "percent_of_heat": 2.3}], "heat_capacity_weighted_anharmonic_linewidth_percent_of_frequency": 4.1, "that_linewidth_without_four_phonon_scattering_percent": 2.7, "cubic_forces_at_classical_thermal_displacements_percent_of_harmonic": 18, "four_phonon_percent_of_heat_carrying_phonons_scattering": 28, "tunnelling_percent_of_conductivity": 37}, "structure": {"cell": {"a": 15.841, "b": 6.256, "c": 8.019}, "sites": [["W", "4c", 0.0606, 0.25, 0.2356], ["W", "4c", 0.1975, 0.25, 0.597], ["P", "4c", 0.2449, 0.25, 0.003], ["P", "4c", 0.4153, 0.25, 0.5915], ["O", "4c", 0.1043, 0.25, 0.6985], ["O", "4c", 0.1525, 0.25, 0.0399], ["O", "4c", 0.157, 0.25, 0.376], ["O", "4c", 0.2617, 0.25, 0.8148], ["O", "4c", 0.3278, 0.25, 0.5176], ["O", "4c", 0.4813, 0.25, 0.453], ["O", "4c", 0.4881, 0.25, 0.1097], ["O", "8d", 0.0683, 0.5556, 0.206], ["O", "8d", 0.2095, 0.556, 0.5818]], "relaxed_in": "r²SCAN", "starting_structure": "a calculated one from the Materials Project"}, "ground_state": {"method": "r²SCAN", "program": "dft", "energy_above_hull_meV_per_atom": 0, "magnetic_order": "none"}, "notes_on_the_results": {"notes": ["The conductivity would be 32% higher without four-phonon scattering, and unchanged in the relaxation-time approximation.", "Our own correction for the longest sound waves, which phono3py's mesh samples poorly, gives 9% of the conductivity.", "The grains' walls are taken to scatter every phonon. The conductivity in grains includes 0.66 W/(m K) of tunnelling, which was calculated again with the walls' scattering added to the modes' widths. The values by axis within one grain include tunnelling.", "Tunnelling isn't calculated again for the mean values without four-phonon scattering and with one isotope of each element, but is held at 0.66 W/(m K).", "By the fitted force constants, the lowest optical mode at Γ is 36 cm⁻¹, moving the atoms mostly along b, with 52% of its kinetic energy on W (47% on W2) and 38% on O (15% on O4 and 12% on O9); and the lowest mode of the waves that double the cell, at q = (1/2, 0, 0), is 25 cm⁻¹, with 62% of its kinetic energy on W (36% on W2 and 25% on W1) and 29% on O. Under 40 cm⁻¹ the fit can be off by tens of cm⁻¹, and can hide a weak instability. A mode can be low because its atoms are heavy, so these shares needn't show which atom is held most loosely.", "At 600 K its phonons are strongly damped. Heat then also shifts their frequencies, which is left out, and can change the value by a third or more.", "A separate calculation of its harmonic spectrum, by frozen waves, found no imaginary mode at its own wavevectors."]}, "run_times": {"this_property": ["Drawing of randomly displaced supercells: 6 s on 4 vCPUs (Intel Xeon).", "r²SCAN single point, 40 runs: from 13 s (240 atoms, 1 k-point) to 56 s (300 atoms, 2 k-points) on 16 vCPUs, summing to 22 min.", "r²SCAN DFPT permittivity and Born charges with their ground state (60 atoms, 12 k-points, further k-points of its own for the field's response): 78 s on 16 vCPUs (AMD EPYC).", "phono3py and FourPhonon, phonon Boltzmann transport with three-phonon scattering and randomly sampled four-phonon processes, after a fit of force constants to given forces (60 atoms, 75 three-phonon q-points): 15 min on 16 vCPUs (Intel Xeon).", "Together these used 10 vCPU-hours."]}}